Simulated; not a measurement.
{"formula": "BaCaZnSe3", "space_group": "Cmcm", "property": "lattice thermal conductivity", "of": {"temperature_K": 300}, "method": {"name": "harmonic phonons by finite displacements in r²SCAN+rVV10", "program": "Our DFT code for the forces and phonopy 4.13 for the interpolation, with our own scripts for the force constants and sums", "known_error": "In our tests of r²SCAN, 11 of 136 crystals with a measured structure had an imaginary mode, and in 7 crystals whose lowest mode was at 20i to 73i cm⁻¹, VASP's lay within 9 cm⁻¹ of it."}, "notes": ["Wavevectors q are in the reciprocal axes of the conventional cell. After ≡ comes the shortest equivalent one.", "The remaining notes are on the crystal's structure and ground state.", "The gap in r²SCAN+rVV10 is typically 20 to 30% too narrow, by our tests."], "values": {"conductivity_W_per_m_K": null}, "structure": {"cell": {"a": 4.223, "b": 14.039, "c": 10.925}, "sites": [["Ba", "4c", 0, 0.2533, 0.25], ["Ca", "4a", 0, 0, 0], ["Zn", "4c", 0, 0.5368, 0.25], ["Se", "4c", 0, 0.9331, 0.25], ["Se", "8f", 0, 0.3629, 0.5689]], "relaxed_in": "r²SCAN+rVV10", "starting_structure": "a calculated one from the Open Quantum Materials Database"}, "ground_state": {"method": "r²SCAN+rVV10", "program": "our DFT code", "energy_above_hull_meV_per_atom": 16, "magnetic_order": "none"}, "notes_on_the_results": {"notes": ["No conductivity was calculated, since the Boltzmann equation needs every phonon to be real.", "There are imaginary modes at 1 of the 6 wavevectors that were calculated. The lowest calculated mode is 16i cm⁻¹ at the zone-boundary point q = (1, 0, 0) ≡ (0, 1, 0). It has 45% of its kinetic energy on Ba and 42% on Se, and moves the atoms mostly along c. Ba moves furthest. So the crystal would probably distort at 0 K, unless zero-point motion prevents it. Heat can make such a structure stable, which harmonic phonons can't show."]}, "run_times": {"this_property": ["Our DFT code, r²SCAN+rVV10 single point (12 atoms, 96 k-points): 23 s on 4 vCPUs (AMD EPYC).", "Our DFT code, r²SCAN+rVV10 single point, 55 runs: from 14 s (12 atoms, 96 k-points) to 39 s (24 atoms, 48 k-points) on 16 vCPUs (AMD EPYC), summing to 25 min.", "Our DFT code, r²SCAN DFPT permittivity and Born charges with their ground state (12 atoms, 81 k-points, further k-points of its own for the field's response): 30 s on 16 vCPUs (AMD EPYC).", "phonopy, phonon spectrum and thermal properties from given force constants (12 atoms): 4 s on 4 vCPUs (Intel Xeon).", "phonopy, phonon density of states from given force constants (12 atoms): 3 s on 4 vCPUs (Intel Xeon).", "Together these used 6.8 vCPU-hours."]}}